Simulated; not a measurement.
{"material": "amorphous Ta₈₂Ba₁₂Ti₆ oxide", "family": "amorphous high-κ oxides", "design": {"base": "Ta", "second": "Ba", "second_percent": 12, "third": "Ti", "third_percent": 6, "fourth": null, "fourth_percent": 0, "nitrogen": 0}, "nominal_atomic_percent": {"Ba": 3.65, "O": 69.6, "Ta": 24.92, "Ti": 1.82}, "method": "One cell of this glass, which learned potentials quenched from the melt and DFT then relaxed. One cell's values scatter about the glass's. Springs kept the hot anions from pairing. So fast a quench leaves more disorder than a real glass has, and the composition may really crystallise or unmix. VASP then calculated the cells in r²SCAN+rVV10 at one k-point, without spin. A cell counts as relaxed if no force is over 0.15 eV/Å. A learned potential proposes how the ions follow a strain or a field, and directions in which it slides are pinned. That can leave one cell's modulus a fifth too high. The moduli are Voigt's averages, an upper bound. Neighbours are counted within 1.32 times the cation's usual distance to its three nearest anions, and their means are over the cations. The mean bond length averages each kind of bond's median. The formation energy is from the elements' crystals and molecules, whose runs had their own cutoff and k-meshes, with no correction. The electrons' responses are plain r²SCAN's. The spectrum is of independent electrons on a finer mesh, with the empty bands raised by HSE06's shift. Tauc's line is fitted where α is 30,000 to 200,000 per cm, and no gap is given where it ends well below the cells' lowest transitions. The index is at 633 nm, from ε∞ in a finite field, with that spectrum's dispersion.", "check_against_measurements": {"summary": "Against measurements on dense films and bulk glasses of oxides and oxynitrides, this method's mean error, and its root-mean-square error in a change, were: density 1% low and 5% (45 cases); Young's modulus 18% low and 21% (29 cases); index 1% high and 3% (34 cases); dielectric constant κ 3% low and 37% (76 cases); Tauc gap 13% low and 23% (31 cases, and 1 with no value). Over amorphous materials of all sorts, they were 1% high and 2% for 50 bond lengths, and 1% high and 13% for 53 coordination numbers. No formation energy or thermal conductivity was compared.", "properties": {"density": {"bar": "met", "least_change_taken_as_resolved": "12%"}, "Young's modulus": {"bar": "missed, with an error in a change of 21% (23% among films), against a bar of 11% and 64% for predicting no change", "least_change_taken_as_resolved": "26%"}, "refractive index": {"bar": "missed, with an error in a change of 4.1% among films, against a bar of 3.5% and 19% for predicting no change", "least_change_taken_as_resolved": "7%"}, "dielectric constant κ": {"bar": "missed, with an error in a change of 37% (45% among films), against a bar of 15% and 90% for predicting no change", "least_change_taken_as_resolved": "57%"}, "Tauc gap": {"bar": "missed, with an error in a change of 23%, against a bar of 9% and 39% for predicting no change", "least_change_taken_as_resolved": "26%"}, "mean bond length": {"bar": "missed, with an error in a change of 2.7% among films, against a bar of 2% and 22% for predicting no change", "least_change_taken_as_resolved": "4%"}, "mean coordination number": {"bar": "missed, with an error in a change of 13% (15% among films), against a bar of 10% and 69% for predicting no change", "least_change_taken_as_resolved": "17%"}}}, "atoms_in_the_cell": {"Ba": 4, "O": 68, "Ta": 24, "Ti": 2}, "density_g_per_cm3": 7.339, "youngs_modulus_gpa": 81.15, "mean_coordination": 6.0, "mean_bond_length_angstrom": 2.136, "formation_energy_ev_per_atom": -3.115, "static_dielectric_constant": 19.505, "refractive_index": 2.084, "tauc_gap_ev": 4.655, "bulk_modulus_gpa": 69.883, "shear_modulus_gpa": 31.057, "electronic_dielectric_constant": 4.175, "hse06_gap_between_levels_at_gamma_ev": 4.841, "failures": [], "structure_from_the_learned_potential": {"cubic_cell_side_angstrom": 11.191, "positions_angstrom": {"Ba": [[10.047, 4.366, 8.806], [0.427, 0.396, 5.605], [7.14, 1.281, 6.891], [2.823, 3.761, 0.147]], "O": [[7.396, 3.033, 2.701], [5.378, 0.756, 3.13], [7.702, 8.318, 9.079], [10.068, 2.46, 5.391], [9.176, 4.995, 4.326], [0.428, 8.737, 6.226], [3.887, 3.726, 8.93], [1.486, 7.828, 1.708], [3.313, 8.835, 0.344], [4.945, 8.291, 9.187], [2.811, 1.613, 7.102], [4.681, 0.007, 0.165], [1.213, 7.29, 9.995], [9.325, 0.27, 7.845], [7.48, 3.513, 5.45], [2.506, 1.051, 4.274], [0.145, 6.234, 7.34], [2.947, 8.713, 4.182], [9.041, 8.788, 5.212], [6.31, 4.894, 10.566], [10.223, 1.455, 10.232], [3.148, 4.193, 5.314], [2.579, 9.811, 9.558], [8.449, 3.266, 0.112], [0.18, 3.611, 11.025], [9.839, 6.672, 10.427], [6.248, 2.208, 9.318], [7.038, 9.695, 6.894], [11.148, 9.766, 3.357], [7.297, 0.707, 1.132], [3.553, 6.249, 10.654], [5.408, 5.534, 7.716], [0.266, 6.601, 4.766], [9.98, 7.22, 3.057], [7.544, 4.205, 7.967], [2.519, 7.87, 7.906], [5.136, 8.264, 5.956], [2.804, 10.14, 6.601], [0.293, 5.508, 1.474], [2.721, 6.585, 5.792], [5.49, 5.341, 4.815], [0.828, 0.041, 8.244], [0.802, 10.475, 0.404], [9.349, 10.221, 10.795], [5.031, 7.865, 2.06], [10.416, 0.993, 1.747], [10.301, 8.449, 0.887], [3.159, 6.212, 2.959], [7.48, 6.712, 6.229], [7.529, 8.056, 0.644], [6.636, 9.863, 4.138], [4.818, 10.899, 8.158], [6.892, 10.818, 9.751], [8.644, 10.135, 2.354], [5.517, 2.693, 0.593], [7.198, 7.378, 3.682], [0.824, 4.346, 4.23], [10.486, 8.943, 8.94], [8.169, 1.082, 4.204], [3.162, 10.345, 2.192], [5.268, 3.194, 6.764], [2.803, 1.058, 9.916], [2.47, 1.328, 1.244], [7.95, 5.556, 1.536], [1.566, 4.131, 7.295], [3.742, 3.163, 2.797], [5.552, 5.203, 2.14], [10.066, 3.509, 2.504]], "Ta": [[6.115, 1.019, 10.917], [3.423, 3.33, 7.107], [0.602, 7.942, 7.907], [6.726, 6.952, 1.995], [10.13, 2.593, 0.666], [6.179, 9.523, 8.603], [10.675, 5.399, 3.282], [6.911, 3.946, 1.186], [8.846, 3.071, 4.202], [8.867, 8.342, 10.503], [3.317, 8.426, 6.008], [7.163, 8.477, 5.376], [7.19, 0.096, 3.006], [4.145, 4.83, 3.596], [10.389, 11.048, 9.209], [0.295, 7.059, 0.437], [2.907, 0.015, 8.312], [3.222, 8.34, 2.303], [5.864, 4.095, 8.999], [2.664, 10.798, 0.164], [10.396, 10.306, 1.673], [3.512, 1.144, 2.83], [1.4, 5.299, 5.789], [6.622, 5.055, 6.328]], "Ti": [[10.582, 8.281, 4.407], [3.278, 7.747, 9.933]]}}, "structure_relaxed_by_dft": {"cubic_cell_side_angstrom": 11.119, "positions_angstrom": {"Ba": [[10.124, 3.861, 8.433], [0.316, 0.423, 5.529], [6.918, 1.208, 6.775], [2.856, 3.721, 0.227]], "O": [[7.371, 2.695, 2.743], [5.384, 0.803, 3.153], [7.569, 8.125, 8.989], [10.035, 2.711, 5.702], [9.111, 5.021, 4.36], [0.425, 8.716, 6.155], [3.924, 3.723, 8.962], [1.431, 7.74, 1.645], [3.269, 8.779, 0.31], [4.84, 8.161, 9.072], [2.801, 1.642, 7.075], [4.65, 11.102, 0.16], [1.15, 7.3, 9.836], [9.203, 0.402, 7.792], [7.371, 3.503, 5.395], [2.48, 0.988, 4.289], [0.1, 6.186, 7.183], [2.924, 8.63, 4.107], [9.035, 8.808, 5.169], [6.307, 4.851, 10.624], [10.126, 1.475, 10.171], [3.111, 4.124, 5.305], [2.524, 9.732, 9.459], [8.41, 3.242, 0.176], [0.253, 3.563, 10.919], [9.749, 6.583, 10.304], [6.261, 2.191, 9.25], [7.08, 9.661, 6.894], [11.11, 9.712, 3.262], [7.306, 0.709, 1.055], [3.401, 6.202, 10.632], [5.408, 5.566, 7.748], [0.392, 6.626, 4.613], [9.853, 7.211, 3.041], [7.541, 4.223, 7.928], [2.455, 7.812, 7.78], [5.118, 8.344, 5.939], [2.726, 10.121, 6.508], [0.195, 5.432, 1.449], [2.804, 6.523, 5.688], [5.42, 5.365, 4.821], [0.772, 0.082, 8.179], [0.759, 10.41, 0.33], [9.247, 10.153, 10.735], [4.967, 7.695, 1.947], [10.397, 0.996, 1.726], [10.21, 8.352, 0.84], [3.089, 6.122, 2.877], [7.431, 6.751, 6.16], [7.489, 7.921, 0.616], [6.727, 10.061, 4.212], [4.775, 10.806, 8.085], [6.848, 10.654, 9.67], [8.562, 10.154, 2.355], [5.476, 2.624, 0.62], [7.092, 7.476, 3.622], [0.795, 4.309, 4.228], [10.312, 8.904, 8.831], [8.46, 1.069, 4.314], [3.152, 10.247, 2.163], [5.252, 3.26, 6.756], [2.774, 1.06, 9.844], [2.443, 1.311, 1.257], [7.93, 5.405, 1.716], [1.597, 4.182, 7.323], [3.717, 3.095, 2.844], [5.525, 5.061, 2.185], [9.998, 3.455, 2.583]], "Ta": [[6.095, 0.966, 10.799], [3.409, 3.357, 7.141], [0.533, 7.877, 7.825], [6.689, 6.855, 1.97], [10.116, 2.617, 0.702], [6.114, 9.38, 8.514], [10.58, 5.406, 3.273], [6.876, 3.805, 1.281], [8.863, 3.067, 4.333], [8.792, 8.248, 10.368], [3.285, 8.404, 5.94], [7.159, 8.539, 5.301], [7.27, 0.363, 3.007], [4.089, 4.778, 3.611], [10.258, 11.003, 9.14], [0.246, 6.952, 0.358], [2.865, 0.011, 8.225], [3.171, 8.205, 2.237], [5.896, 4.106, 9.004], [2.629, 10.731, 0.15], [10.29, 10.234, 1.592], [3.495, 1.063, 2.842], [1.416, 5.295, 5.736], [6.584, 5.094, 6.318]], "Ti": [[10.552, 8.273, 4.335], [3.194, 7.688, 9.834]]}}, "run_times": ["melt and quench on the learned potential PET-MAD-S 1.6 (with VASP's single points, to correct its pressure), 6 runs (96 to 103 atoms): 9,312 to 13,290 s each on 4 vCPUs (AMD EPYC).", "r²SCAN+rVV10 relaxation in VASP, 6 runs (96 to 103 atoms): 699 to 1,979 s each on 16 vCPUs (AMD EPYC, Intel Xeon).", "r²SCAN response to a field in VASP, 4 runs (98 to 103 atoms): 1,443 to 3,608 s each on 16 vCPUs (AMD EPYC, Intel Xeon).", "r²SCAN+rVV10 force constants in VASP, 4 runs (98 to 103 atoms): 608 to 1,206 s each on 16 vCPUs (AMD EPYC, Intel Xeon).", "r²SCAN+rVV10 elastic constants in VASP, 5 runs (96 to 103 atoms): 1,390 to 2,085 s each on 16 vCPUs (AMD EPYC).", "HSE06 levels in VASP, 4 runs (98 to 103 atoms): 268 to 348 s each on 16 vCPUs (AMD EPYC, Intel Xeon).", "r²SCAN optical spectrum in VASP, 4 runs (98 to 103 atoms): 741 to 1,877 s each on 16 vCPUs (AMD EPYC).", "r²SCAN+rVV10 elastic constants in VASP, with no result: 984 s on 16 vCPUs (Intel Xeon)."]}